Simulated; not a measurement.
{"formula": "Mg3Al2Si3O12", "space_group": "Ia-3d", "property": "point defect", "of": {"defect": "Mg vacancy"}, "method": {"name": "DD-RSH-CAM supercell at one k-point, with the atoms held where r²SCAN left them after a search in PBEsol, and corrected for its size", "program": "VASP 6.6.1, with our DFT code for the band gap and the permittivities, and pydefect 0.10.1 for the correction"}, "notes": ["At a charge of 0 or above, the vacancy's holes can bond the anions around it in many ways. So further starting structures brought those anions together, or moved one towards the empty site. The most promising new structures, if any, were also relaxed in r²SCAN, and count where it finds them clearly lower. A still lower one isn't ruled out.", "Only the nearest neighbours are listed, so longer bonds may be left out.", "The remaining notes are on the crystal's structure and ground state.", "The gap in r²SCAN is typically 20 to 30% too narrow, by our tests."], "caution": "Some of these results are doubtful; see the notes after them.", "values": {"host_band_gap_eV": 9.24, "stable_charges": null, "transition_levels": [{"charges": "+4/+2", "above_valence_band_eV": null, "below_conduction_band_eV": null}, {"charges": "+2/0", "above_valence_band_eV": 1.8, "below_conduction_band_eV": 7.44}, {"charges": "0/-1", "above_valence_band_eV": 2.95, "below_conduction_band_eV": 6.29}, {"charges": "-1/-2", "above_valence_band_eV": 3.0, "below_conduction_band_eV": 6.25}]}, "structure": {"cell": {"a": 11.449}, "sites": [["Mg", "24c", 0.125, 0, 0.25], ["Al", "16a", 0, 0, 0], ["Si", "24d", 0.375, 0, 0.25], ["O", "96h", 0.033, 0.5506, 0.3467]], "relaxed_in": "r²SCAN", "starting_structure": "a measured one from the Crystallography Open Database"}, "ground_state": {"method": "r²SCAN", "program": "our DFT code", "energy_above_hull_meV_per_atom": 17, "magnetic_order": "none"}, "notes_on_the_results": {"notes": ["Charges from +4 to −2 were calculated, in a supercell of 80 atoms whose images lie 9.9 Å apart. There, at one mean-value k-point, away from Γ, VASP relaxed 38 defect structures with PBEsol, and then, with r²SCAN, the best at each charge that the defect held. A relaxation stops, often at its first step in the second functional, once it is predicted to gain under 4 meV more in the first or 8 meV in the second, and that gain is counted. One that runs out of steps may have up to 50 meV left. The size correction (after Kumagai and Oba) uses a static permittivity of 13.1.", "VASP then ran DD-RSH-CAM on six of the defect's structures and on the perfect cell, with the atoms held. Those are the states that were stable in r²SCAN or might become so, and the hybrid hasn't tested any other charge. The valence-band top is the perfect cell's highest level, moved by r²SCAN's step from its k-point to the true top, and the gap of 9.2 eV is DD-RSH-CAM's by our DFT code. DD-RSH-CAM's share of exact exchange falls from 100% at short range to 34% at long range, which is the inverse of the crystal's electronic permittivity, and is half way between at 0.3 Å.", "As the Fermi level rises through the gap, the defect's charge seems to go from +4 to +2, then 0, then −1, then −2. (+4/+2) isn't settled: at a charge of +3, no state was found that holds its electron, but with a calculated band mass of 0.41 free-electron masses that would be bound too tightly for a hydrogen-like model. Whatever that state's energy, the charges +4 and +2 cross 1.42 eV above the valence-band top and 7.82 eV below the conduction-band bottom. The charge of +2 may not be stable at all, since the state at a charge of +3 may lie lower. (+2/0) lies 1.80 eV above the valence-band top and 7.44 eV below the conduction-band bottom. It takes more than one electron at once, and there the charge +1 lies at most 1.80 eV higher (which is what a free hole adds to the charge of 0), so the size of any negative U isn't known. (0/−1) lies 2.95 eV above the valence-band top and 6.29 eV below the conduction-band bottom. (−1/−2) lies 3.00 eV above the valence-band top and 6.25 eV below the conduction-band bottom.", "Counting from the valence-band top, the study from r²SCAN's energies, in HSE06's gap of 7.1 eV, has (+2/0) at 0.34 eV; (0/−1) unsettled at 0.64 eV; (−1/−2) at 2.27 eV. That puts (+2/0) 6.71 eV and (−1/−2) 4.78 eV below HSE06's conduction-band bottom. That study's energy at a charge of −1 isn't plain r²SCAN's, whose self-interaction tends to spread a carrier. The trapped hole's energy is taken from its orbital, as calculated in the same structure without that carrier.", "At a charge of −2, its 8 nearest O (at first 2.20 to 2.34 Å away) move about 0.15 Å outwards. At a charge of −1, with one unpaired electron and 80% of the atoms' spin on one O, its 8 nearest O (at first 2.20 to 2.34 Å away) move about 0.1 Å outwards. At a charge of 0, its 8 nearest O (at first 2.20 to 2.34 Å away) move by up to 0.2 Å outwards and 0.2 Å inwards, and two O have formed a bond of 1.50 Å. At a charge of +2, one O atom nearby moves 2.0 Å, into the empty site, and then has 2 O at 1.50 to 1.53 Å. At a charge of +4, one O atom nearby moves 2.3 Å, into the empty site, and then has 2 O at 1.33 to 1.49 Å, while one other O atom moves 1.2 Å, and 4 atoms have between them formed 3 O–O bonds of 1.33 to 1.52 Å.", "At a charge of +2, DD-RSH-CAM leaves a force of 2.9 eV/Å, net of any in the perfect cell, on an atom, so that state might gain up to some tenths of an eV by relaxing. With self-interaction taken out, the study in r²SCAN traps a hole 2.27 eV from the valence-band top, at a charge of −1. Methods can differ by half an eV or more on such a carrier, even on one structure.", "The charge −1 is stable by only 0.02 eV, which is within this method's error, so it may not be stable at all. In the study in r²SCAN, the last hole at a charge of +2 is bound hardly more deeply, if at all, than one that traps itself in the perfect crystal, which gains 1.09 eV with its self-interaction avoided. So it may belong or pass to the host, and that charge may not be stable. In our tests on nine oxides of Zn, Cd or main-group metals, DD-RSH-CAM's gap was always wider than the measured one, by 0.7 eV on average. So this gap may be too wide, and levels may lie nearer one edge or both than is given."], "on_the_method": {"known_error": "This sort of defect wasn't checked systematically, but donors' levels deeper than 0.1 eV were 0.4 eV from measured ones on average, and anion vacancies' 0.2 eV."}}, "run_times": {"this_property": ["Our DFT code, r²SCAN DFPT permittivity and Born charges with their ground state (80 atoms, 3×3×3 k-mesh, further k-points of its own for the field's response): 39 s on 16 vCPUs (AMD EPYC).", "Our DFT code, RPA@r²SCAN dielectric matrix at one q-point with its ground state (80 atoms, 1 k-point, 3,130 empty bands, 100 eV screening cutoff): 2.0 min on 16 vCPUs (AMD EPYC).", "Our DFT code, DD-RSH-CAM single point (80 atoms, 2×2×2 k-mesh): 1.8 min on 16 vCPUs (AMD EPYC).", "Our DFT code, r²SCAN single point (80 atoms, 3×3×3 k-mesh): 8 s on 16 vCPUs (AMD EPYC).", "Our DFT code, HSE06 single point (80 atoms, 2×2×2 k-mesh): 2.9 min on 16 vCPUs (AMD EPYC).", "Our DFT code, r²SCAN single point with band energies (80 atoms, 3×3×3 k-mesh, bands at 4 k-points): 12 s on 16 vCPUs (AMD EPYC).", "Our DFT code, r²SCAN DFPT Γ-point phonons, permittivity and Born charges with their ground state (80 atoms, 3×3×3 k-mesh, further k-points of its own for the field's response): 2.5 min on 16 vCPUs (AMD EPYC).", "pydefect, finite-size charge corrections, 49 runs: 2 to 3 s each on 4 vCPUs, summing to 1.9 min.", "Its runs, timed or not, include those on the perfect crystal, and the semilocal search for the defect's structures."]}}